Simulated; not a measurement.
{"formula": "C18H14BrNO2", "space_group": "P-1", "property": "spin–orbit splittings at the band edges", "method": {"name": "r²SCAN with spin–orbit coupling", "program": "dft", "known_error": "In our tests on 11 semiconductors with no atom heavier than tellurium, r²SCAN's split-off energies were typically 5% under the measured ones (in Carrier and Wei, arXiv:cond-mat/0403409), while its gaps are usually too narrow, and its spin splittings have had only one test against measurement (Sakano et al., arXiv:1205.3005)."}, "notes": ["The bands, and so the gap, were made self-consistent with spin–orbit coupling, with no atom moved.", "The crystal has an inversion, which with time reversal keeps every level twofold, so no band's spins are split.", "Coordinates of k are in the reciprocal axes of the conventional cell.", "The remaining notes are on the crystal's structure and ground state.", "In a crystal of molecules, the gap in r²SCAN+rVV10 was typically 35 to 45% narrower than by G₀W₀ in our tests."], "values": {"r²SCAN_gap_without_the_coupling_eV": 2.36, "r²SCAN_gap_with_the_coupling_eV": 2.36, "valence_top_at": "near k = (−0.1, 0.18, 0.34)", "conduction_bottom_at": "near k = (0.21, 0.13, 0.44)", "valence_spin_splitting_meV": 0, "valence_spin_splitting_coefficient_α_eV_Å": 0, "conduction_spin_splitting_meV": 0, "conduction_spin_splitting_coefficient_α_eV_Å": 0}, "structure": {"cell": {"a": 6.897, "b": 8.971, "c": 12.347, "alpha": 82.8, "beta": 76.68, "gamma": 76.01}, "sites": [["C", "2i", 0.0154, 0.41, 0.3502], ["C", "2i", 0.0219, 0.3344, 0.1672], ["C", "2i", 0.0873, 0.3048, 0.2691], ["C", "2i", 0.0914, 0.2292, 0.079], ["C", "2i", 0.1171, 0.5263, 0.8493], ["C", "2i", 0.1226, 0.4521, 0.668], ["C", "2i", 0.1882, 0.4203, 0.7686], ["C", "2i", 0.2018, 0.0838, 0.0867], ["C", "2i", 0.2285, 0.0089, 0.6534], ["C", "2i", 0.2271, 0.9911, 0.5437], ["C", "2i", 0.2665, 0.9852, -0.0035], ["C", "2i", 0.3199, 0.9071, 0.8334], ["C", "2i", 0.332, 0.6114, 0.1198], ["C", "2i", 0.3275, 0.8879, 0.718], ["C", "2i", 0.3247, 0.8509, 0.4992], ["C", "2i", 0.3628, 0.8327, 0.0009], ["C", "2i", 0.4275, 0.7489, 0.6705], ["C", "2i", 0.4261, 0.7298, 0.5612], ["H", "2i", 0.0682, 0.385, 0.4282], ["H", "2i", 0.047, 0.2723, -0.0001], ["H", "2i", 0.1689, 0.5009, 0.9276], ["H", "2i", 0.177, 0.3693, 0.6048], ["H", "2i", 0.15, 0.1159, 0.6909], ["H", "2i", 0.1485, 0.084, 0.4939], ["H", "2i", 0.1716, 0.6559, 0.1567], ["H", "2i", 0.1962, 0.1989, 0.2844], ["H", "2i", 0.2453, 0.0327, 0.1645], ["H", "2i", 0.2907, 0.312, 0.7856], ["H", "2i", 0.3454, 0.5414, 0.0513], ["H", "2i", 0.4115, 0.5437, 0.1822], ["H", "2i", 0.5011, 0.6213, 0.5252], ["H", "2i", 0.5048, 0.655, 0.7197], ["O", "2i", 0.3981, 0.7803, 0.8975], ["O", "2i", 0.4325, 0.7384, 0.0814], ["N", "2i", 0.2429, 0.0297, 0.8879], ["Br", "2i", 0.318, 0.8214, 0.3508]], "relaxed_in": "r²SCAN+rVV10", "starting_structure": "a measured one from the Crystallography Open Database"}, "ground_state": {"method": "r²SCAN+rVV10", "program": "dft", "energy_above_hull_meV_per_atom": 271, "magnetic_order": "none"}, "notes_on_the_results": {"notes": ["Without the coupling, neither edge is a threefold level that lies clear of the other bands, so no split-off energy is given.", "The remaining notes are on the crystal's structure and ground state.", "Its volume ends 5% smaller than in the measured structure from which it began. The calculation leaves out thermal and zero-point expansion."]}, "run_times": {"this_property": ["r²SCAN single point, 2 runs (72 atoms): 16 s (18 k-points) and 55 s (72 k-points) on 16 vCPUs (Intel Xeon).", "r²SCAN single point with band energies, 3 runs (72 atoms, 18 k-points): from 27 s (bands at 30 k-points) to 82 s (bands at 96 k-points) on 16 vCPUs (Intel Xeon), summing to 2.4 min.", "r²SCAN+SOC single point with band energies (72 atoms, 18 k-points, with a search for the band edges over many further k-points): 63 s on 16 vCPUs (Intel Xeon).", "Together these used 74 vCPU-minutes."]}}